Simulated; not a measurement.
{"formula": "La3MoO7", "space_group": "P2_12_12_1", "property": "surface energy and band edges", "of": {"face": "(1 0 0)", "termination": "LaO2 (out of La2O2), with La (out of La2O2) at 0.81 Å, O at 0.95 Å, O at 1.31 Å, O at 1.70 Å, LaO at 2.02 Å, Mo2O2 at 2.28 Å, LaO at 2.54 Å, O at 2.86 Å, O at 3.26 Å, O at 3.62 Å, La2O2 at 3.81 Å and La2O2 at 4.58 Å beneath it as cut"}, "method": {"name": "r²SCAN+U (U = 2.7 eV on Mo) on a slab", "program": "dft"}, "notes": ["Those differ slightly, which adds to the error of any difference between the runs, and can by itself fail a check.", "The cut isn't flat, but goes round some atoms.", "The cut breaks 11.6 La–O (2.33 to 3.04 Å) and 4.7 Mo–O (1.98 to 2.14 Å) bonds per nm², for the two new faces together.", "In the slab's middle, the orbitals that have a U started from the crystal's own filling. Near its faces they went on from a thinner slab's, which had started from that too. The free atoms were slightly shaken. The outer ions' other fillings weren't searched, and one may lie lower.", "The slab is bare and stoichiometric. A learned potential (PET-OMat) chose its cut and starting positions, from which r²SCAN+U relaxed it, with its middle held.", "The remaining notes are on the crystal's structure and ground state.", "The gap in r²SCAN+U may be too narrow, but a U on Mo or W can also open a gap in a crystal that is really a metal.", "r²SCAN+U can choose the wrong magnetic order, or give one to a crystal that really has none.", "A U can give moments to a compound with one d electron that really has none, as it does the metal SrVO₃, and VO₂, whose ions really pair."], "caution": "Some of these results are doubtful; see the notes after them.", "values": {"surface_energy_J_per_m2": null, "ionisation_energy_eV": null, "electron_affinity_eV": null}, "structure": {"cell": {"a": 7.653, "b": 7.739, "c": 11.097}, "sites": [["La", "4a", 0.0293, 0.0093, 0.2462], ["La", "4a", 0.1918, 0.2537, 0.5198], ["La", "4a", 0.2014, 0.2446, 0.9655], ["Mo", "4a", 0.0028, 0.499, 0.7499], ["O", "4a", 0.0103, 0.7618, 0.3813], ["O", "4a", 0.0392, 0.7479, 0.118], ["O", "4a", 0.0757, 0.2555, 0.742], ["O", "4a", 0.1277, 0.5532, 0.6112], ["O", "4a", 0.1747, 0.9652, 0.6291], ["O", "4a", 0.1927, 0.5313, 0.8692], ["O", "4a", 0.2113, 0.9625, 0.8709]], "relaxed_in": "r²SCAN+U (U = 2.7 eV on Mo)", "starting_structure": "a calculated one from the Materials Project", "slab": {"atoms": 132, "thickness_A": 23.0, "surface_cell": {"a": 7.74, "b": 11.1, "gamma": 90.0}}}, "ground_state": {"method": "r²SCAN+U", "program": "dft", "energy_above_hull_meV_per_atom": 0, "magnetic_order": "antiferromagnetic"}, "notes_on_the_results": {"notes": ["More than 3.5 Å below the face, neighbouring atoms move 0.7 Å against each other as the slab relaxes, so it may no longer be a piece of this crystal. So its figures are unreliable, and none is given as a value."], "on_the_method": {"known_error": "None applies, since it gives no value."}}, "run_times": {"this_property": ["The learned potential PET-OMat, first guess at the structure, which DFT may not use (44 atoms): 12 s on 4 vCPUs (AMD EPYC).", "The learned potential PET-OMat, screening and relaxations of candidate slabs, 4 runs: from 3.1 min (at most 96 atoms, 1 face) to 11 min (at most 200 atoms, 6 faces) on 16 vCPUs (AMD EPYC), summing to 27 min.", "r²SCAN+U single point, 16 runs (spin-polarised): from 42 s (44 atoms, 24 k-points) to 13 min (132 atoms, 6 k-points, cell with vacuum) on 16 vCPUs (AMD EPYC), summing to 58 min.", "r²SCAN+U relaxation in a fixed cell, 10 runs (spin-polarised): from 95 s (44 atoms, 24 k-points, 6 steps) to 15 min (88 atoms, 6 k-points, cell with vacuum, 11 steps) on 16 vCPUs (AMD EPYC), summing to 72 min.", "r²SCAN+U relaxation in a fixed cell (132 atoms, 6 k-points, spin-polarised, cell with vacuum, 9 steps): 9.5 min on 32 vCPUs (Intel Xeon).", "r²SCAN+U single point with band energies, 4 runs (spin-polarised): from 36 s (44 atoms, 18 k-points, bands at 1 k-point) to 9.5 min (132 atoms, 6 k-points, bands at 17 k-points, cell with vacuum) on 16 vCPUs (AMD EPYC), summing to 28 min.", "HSE06 single point with band energies (44 atoms, 18 k-points, bands at 2 k-points, spin-polarised): 3.1 min on 32 vCPUs (AMD EPYC).", "PBEsol+U single point, 2 runs (44 atoms, 4 k-points, spin-polarised): 21 to 26 s each on 4 vCPUs (AMD EPYC).", "PBEsol+U search for the lowest filling of the orbitals (44 atoms, 4 k-points, spin-polarised, light settings): 6.9 min on 4 vCPUs (AMD EPYC).", "HSE06 single point with band energies (44 atoms, 18 k-points, bands at 2 k-points, spin-polarised): 15 min on 32 vCPUs (AMD EPYC).", "HSE06 single point, unfinished, 2 runs (88 atoms, 4 k-points, spin-polarised, cell with vacuum): 13 h each on 32 vCPUs (AMD EPYC).", "Together these used 865 vCPU-hours.", "These runs were for 5 cuts of its faces together."]}}